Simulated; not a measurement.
{"formula": "Ba6As3P", "space_group": "P2_1/c", "property": "band gap under pressure", "method": {"name": "r²SCAN+rVV10, from cells of slightly less and more volume with the shape and atoms relaxed, at 0 K", "program": "dft", "known_error": "In our tests of r²SCAN on nine mostly stiff crystals without moments, the gap's dE/d ln V was on average 1.0 eV from the measured one and its dE/dP 7 meV per GPa, though a soft crystal's error per GPa can be many times that."}, "caution": "Some of these results are doubtful; see the notes after them.", "values": {"gap_slope_with_pressure_meV_per_GPa": 6.2, "gap_slope_with_log_volume_eV": -0.17, "least_direct_gap_slope_with_log_volume_eV": -0.17, "hydrostatic_bulk_modulus_GPa": 26.6}, "structure": {"cell": {"a": 8.101, "b": 8.629, "c": 13.994, "beta": 125.21}, "sites": [["Ba", "4e", 0.1012, 0.0836, 0.2528], ["Ba", "4e", 0.2619, 0.6833, 0.0746], ["Ba", "4e", 0.3931, 0.1871, 0.074], ["As", "2a", 0, 0, 0], ["As", "4e", 0.2775, 0.077, 0.7508], ["P", "2d", 0.5, 0, 0.5]], "relaxed_in": "r²SCAN+rVV10", "starting_structure": "a calculated one from the Alexandria database"}, "ground_state": {"method": "r²SCAN+rVV10", "program": "dft", "energy_above_hull_meV_per_atom": 61, "band_gap_eV": 0.96, "magnetic_order": "none"}, "notes_on_the_results": {"notes": ["With 2% less and more volume (steps of 0.02 in ln V), and the shape and atoms relaxed, the pressure changes by +0.56 and −0.50 GPa, which is a bulk modulus of 26.6 GPa. Each 1% of volume changes a by 0.25%, b by 0.10% and c by 0.29%, and the angles too.", "The r²SCAN+rVV10 gap changes by 0 meV when squeezed and by −7 meV when stretched, so dE/d ln V is −0.17 eV and dE/dP is 6.2 meV per GPa. The two sides differ, so that slope is rough.", "The gap stays direct, so the least direct gap has nearly the same slope.", "A slope of under 1 eV in the volume is within the method's error, so even its sign is unsure.", "The remaining notes are on the crystal's structure and ground state.", "At its size, the gap in r²SCAN+rVV10 is typically 20 to 40% too narrow, by our tests, and can be under half the real one."]}, "run_times": {"this_property": ["r²SCAN+rVV10 relaxation in a fixed cell, 9 runs (20 atoms, 60 k-points): from 20 s (1 step) to 61 s (5 steps) on 16 vCPUs, summing to 6.0 min.", "r²SCAN+rVV10 single point with band energies, 3 runs (20 atoms, 36 k-points, bands at 21 k-points): 18 to 22 s each on 16 vCPUs (AMD EPYC), summing to 58 s.", "Together these used 1.9 vCPU-hours."]}}